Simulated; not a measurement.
{"formula": "Fe13Co3", "space_group": "Amm2", "property": "Bader charges", "method": {"name": "r²SCAN, with Bader's analysis of the density", "program": "our DFT code", "known_error": "In our tests on over 100 crystals, our DFT code's and VASP's mean charges of an element differed by 0.01 e in the median, and by about 0.3 e at most, in perchlorates, where our DFT code's match a calculation with all the electrons."}, "notes": ["A Bader charge is not an oxidation state: in a salt it's usually smaller, and in an alloy it also counts how the atoms share the space.", "Our own script averages the atoms' charges, and gives any maximum of the density on a bond between two like atoms of a non-metal or metalloid to those atoms.", "Electrons between the atoms, as in an electride, count as an atom's unless the density has a maximum there.", "The remaining notes are on the crystal's structure and ground state.", "r²SCAN puts the magnetic metals Cr, Fe and Co too low in energy beside many of their compounds, so one that has been made can seem unstable, most of all where that element is among its competing phases.", "r²SCAN can give a metal moments that are too large, or that the real one lacks, and can choose the wrong order."], "caution": "The crystal's structure or ground state is in some doubt; see the notes after the results.", "structure": {"cell": {"a": 5.68, "b": 8.063, "c": 8.054}, "sites": [["Fe", "2a", 0, 0, 0], ["Fe", "2a", 0, 0, 0.4927], ["Fe", "2b", 0.5, 0, 0.4933], ["Fe", "4c", 0.2517, 0, 0.7469], ["Fe", "4d", 0, 0.2475, 0.2462], ["Fe", "4e", 0.5, 0.2458, 0.2454], ["Fe", "8f", 0.2518, 0.248, 0.9955], ["Co", "2b", 0.5, 0, 0.9959], ["Co", "4c", 0.2508, 0, 0.245]], "relaxed_in": "r²SCAN", "starting_structure": "a calculated one from the Alexandria database"}, "values": {"mean_charges_e": {"Fe": 0.05, "Co": -0.21}, "mean_basin_volumes_Å3": {"Fe": 11.5, "Co": 11.8}}, "ground_state": {"method": "r²SCAN", "program": "our DFT code", "energy_above_hull_meV_per_atom": 13, "magnetic_order": "ferromagnetic"}, "notes_on_the_results": {"notes": ["The remaining notes are on the crystal's structure and ground state.", "Another structure of this formula, one from the Materials Project in space group P4/mmm, lies 6 meV per atom below the crystal."]}, "run_times": {"this_property": ["Our DFT code, r²SCAN single point with Bader charges (16 atoms, 432 k-points, spin-polarised): 2.3 min on 16 vCPUs (AMD EPYC)."]}}